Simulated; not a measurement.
{"formula": "LaNiPt2Al4", "space_group": "R-3m", "property": "Bader charges", "method": {"name": "r²SCAN, with Bader's analysis of the density", "program": "our DFT code", "known_error": "In our tests on over 100 crystals, our DFT code's and VASP's mean charges of an element differed by 0.01 e in the median, and by about 0.3 e at most, in perchlorates, where our DFT code's match a calculation with all the electrons."}, "notes": ["Sites are numbered by element in the order of the structure's list, and are given only where an element's atoms differ by 0.05 e or more.", "A Bader charge is not an oxidation state: in a salt it's usually smaller, and in an alloy it also counts how the atoms share the space.", "Our own script averages the atoms' charges, and gives any maximum of the density on a bond between two like atoms of a non-metal or metalloid to those atoms.", "Electrons between the atoms, as in an electride, count as an atom's unless the density has a maximum there.", "The values leave out spin–orbit coupling."], "structure": {"cell": {"a": 4.219, "c": 27.247}, "sites": [["La", "3a", 0, 0, 0], ["Ni", "3b", 0, 0, 0.5], ["Pt", "6c", 0, 0, 0.2312], ["Al", "6c", 0, 0, 0.1363], ["Al", "6c", 0, 0, 0.4101]], "relaxed_in": "r²SCAN", "starting_structure": "a calculated one from the Alexandria database"}, "values": {"mean_charges_e": {"La": 1.4, "Ni": -1.1, "Pt": -3.32, "Al": 1.59}, "charges_of_unlike_sites_e": {"Al1": 1.99, "Al2": 1.18}, "mean_basin_volumes_Å3": {"La": 24.6, "Ni": 15.5, "Pt": 31.9, "Al": 9.0}}, "ground_state": {"method": "r²SCAN", "program": "our DFT code", "energy_above_hull_meV_per_atom": 107, "magnetic_order": "none"}, "run_times": {"this_property": ["Our DFT code, r²SCAN single point with Bader charges (8 atoms, 722 k-points): 45 s on 4 vCPUs (Intel Xeon)."]}}